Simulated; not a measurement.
{"step": "In• + HCl → In–Cl + H", "site": "a dangling bond on In, backed by two P and one O", "place": "0.5 Å into the InP from interface 1, the upper cation-terminated (001) face of InP under Al₂O₃", "stack": "Al₂O₃ on In-terminated InP(001)", "series": ["a molecule that passivates one dangling bond and frees an H atom (at H114, a dangling bond on In, backed by two P and one O) in a stack of Al₂O₃ on In-terminated InP(001), by the molecule", "the step X• + HCl → X–Cl + H (X is the site's own atom), at the dangling bonds in a stack of Al₂O₃ on In-terminated InP(001)"], "model": "The clean cell has 262 atoms and is 11.8 × 11.8 Å in the plane. It repeats 19 Å of InP and 13 Å of amorphous Al₂O₃, with no vacuum. The cell is a periodic stack of 19 Å of InP(001), at its own r²SCAN lattice in the plane, and 13 Å of amorphous Al₂O₃, of about 3.2 g/cm³. The channel's two faces have 34 In–O and 2 In–H bonds. The film has just enough oxygen to close every shell. The learned potentials NEP89 and PET-MAD melted the film and cooled it over about 140 ps, with restraints that kept the faces' chosen bonds, the layers and a small dipole, and kept it from crystallising. It was chosen from several such quenches for a clean gap and a weak field in the channel, in r²SCAN, as Al₂O₃ on cation-terminated In₀.₅Ga₀.₅As(001), whose elements were then changed. r²SCAN made and undid 12 defects in it, to let it settle, and relaxed its atoms and its period. A real interface has many local structures, and this is only one model. The disorder of so small a cell leaves a built-in field of about 0.5 V/nm in the film, in HSE06, which shifts its levels with depth.", "method": "Plane-wave PAW DFT in our DFT code, with waves that fade out about a cutoff of 510 eV and end at 561, the one k-point (¼, ¼, ¼) and 0.01 eV of Gaussian smearing. A model of springs sketched routes for this step, with its possible partners and the sides from which they meet. A learned potential followed those, and proposed 4 routes. The meta-GGA r²SCAN took a single point at each one's top, and relaxed the ends of each, with all atoms free in a fixed lattice. It ran a climbing-image nudged elastic band of five inner images on 2 of them, and the one with about the lowest top is given, with a preference for the named bonds and for low ends. The screened hybrid HSE06 then relaxed that route's ends and band again. The values in the double range-separated hybrid HISS and the long-range corrected hybrid LC-ωPBE are single points on HSE06's structures. The values in r²SCAN+rVV10 and the GGA RPBE are single points on r²SCAN's structures. The periodic images of each stage's fitted dipole are removed by this study's own model of layered dielectrics. Every functional's start, top and end were solved with a search for lower electronic states. This is one step at one site of one model, and another mechanism can be lower. The energies have no vibrations, tunnelling or temperature.", "known_errors": "Against 10 measured activation energies of H₂'s reaction with dangling bonds and of the H's loss, with zero-point terms, HSE06 was 0.35 eV off on average (16% of their size). That missed our marks, but beat predicting no change between like cases. The others' mean misses were: HISS 0.36 eV (17%), r²SCAN 0.39 eV (18%). At the Si and Ge of a channel, its barriers counted from H₂ in the gas were on average 0.33 eV too low (21%), and its energies to free an H atom 0.48 eV too high (18%). Some of the measured barriers count from H₂ dissolved in the oxide, which could move that first error by 0.1 eV (6%) either way. Those are all in Si, SiGe, SiC or SiO₂, and no other material's, passivant's or step's energy was checked. In 162 cases drawn at random, a wider search from another seed found a top over 0.1 eV lower in r²SCAN for 11, by up to 1.05 eV (65% of its barrier). In 124 cases, VASP's r²SCAN barrier on the same structures differed by 0.01 eV on average (0.9%). A site alone was relaxed once from the clean stack's structure, with no search for lower forms. ", "notes": ["In HSE06 and r²SCAN the H that is given off ends bonded to P96, and not as a free atom.", "In HSE06 and r²SCAN the top still has the start's bonds unstretched. They change between other images, where a top of their own wasn't climbed, and could be higher.", "In HSE06, HISS, LC-ωPBE, r²SCAN, r²SCAN+rVV10 and RPBE the end has an electron in the stack's own bands, or on atoms further from the site. Its energy then may depend on this thin cell, so no barrier or reaction energy uses it."], "conventions": "The reaction energy is the end's less the start's. Each is this route's own local minimum, with the reactants or the products side by side, and their lowest form can lie well under it. Atoms keep their numbers in the clean stack, but for added ones and the site's own H, which follow those, and z runs across the layers. Each near atom is given in one periodic image, so a bond may cross the cell's edge. An IAO charge is an atom's charge in our DFT code's intrinsic atomic orbitals.", "bonds_in_HSE06": {"broken": ["P94–In97", "O112–Al143", "Cl263–H264"], "formed": ["P96–H264", "In97–O112", "In102–Cl263"]}, "barrier_eV": {"HSE06": 0.64, "HISS": 0.78, "LC-ωPBE": 1.04, "r²SCAN": 0.62, "r²SCAN+rVV10": 0.62, "RPBE": 0.45}, "eV over the neutral dangling bond alone and HCl in the gas": {"start": {"HSE06": 0.06, "HISS": -0.03, "LC-ωPBE": -0.08, "r²SCAN": -0.17, "r²SCAN+rVV10": -0.5, "RPBE": 0.66}, "top": {"HSE06": 0.71, "HISS": 0.74, "LC-ωPBE": 0.95, "r²SCAN": 0.44, "r²SCAN+rVV10": 0.12, "RPBE": 1.11}}, "eV over the neutral passivated site alone and a free H atom": {"start": {"HSE06": -0.65, "HISS": -0.6, "LC-ωPBE": -0.53, "r²SCAN": -0.73, "r²SCAN+rVV10": -0.81, "RPBE": -0.55}, "top": {"HSE06": -0.01, "HISS": 0.17, "LC-ωPBE": 0.51, "r²SCAN": -0.12, "r²SCAN+rVV10": -0.19, "RPBE": -0.1}}, "reaction_energy_between_the_separated_parts_eV": {"HSE06": 0.72, "HISS": 0.57, "LC-ωPBE": 0.45, "r²SCAN": 0.56, "r²SCAN+rVV10": 0.31, "RPBE": 1.21}, "agreement_of_the_functionals": {"spread_of_the_barrier": "0.59 eV, or 92% of HSE06's barrier"}, "paths": {"HSE06": {"distance_along_it_angstrom": [0.0, 1.8, 2.55, 3.67, 4.75, 5.81, 6.86], "uncorrected_energy_eV": [0.0, 0.64, 0.45, -0.18, -0.68, -0.74, -0.78], "lengths_angstrom": {"P94–In97": [2.62, 2.65, 2.64, 2.63, 2.62, 2.7, 3.27], "P96–H264": [2.1, 2.65, 2.65, 1.69, 1.41, 1.41, 1.41], "In97–O112": [3.25, 3.27, 3.34, 3.34, 3.34, 3.04, 2.26], "In102–Cl263": [3.32, 2.82, 2.49, 2.41, 2.44, 2.44, 2.45], "O112–Al143": [2.0, 1.86, 1.87, 1.87, 1.85, 2.1, 2.84], "Cl263–H264": [1.35, 1.33, 1.84, 2.79, 3.16, 3.28, 3.26]}}, "r²SCAN": {"distance_along_it_angstrom": [0.0, 0.97, 2.01, 3.13, 4.11, 5.67, 6.15], "uncorrected_energy_eV": [0.0, 0.17, 0.61, 0.08, -0.41, -0.76, -0.79], "lengths_angstrom": {"P94–In97": [2.67, 2.63, 2.67, 2.66, 2.64, 3.07, 3.19], "P96–H264": [2.07, 2.35, 2.62, 2.05, 1.48, 1.41, 1.41], "In97–O112": [3.06, 3.18, 3.15, 3.22, 3.21, 2.36, 2.27], "In102–Cl263": [3.37, 3.09, 2.83, 2.43, 2.44, 2.47, 2.47], "O112–Al143": [2.02, 1.88, 1.86, 1.88, 1.86, 2.41, 2.76], "Cl263–H264": [1.36, 1.32, 1.35, 2.46, 3.05, 3.24, 3.23]}}}, "hydrogen's_vibrations_in_r²SCAN": {"moving_atoms_with_all_others_held": ["H264"], "harmonic_modes_per_cm": {"start": [553, 637, 1801], "top": ["382i", 515, 1815], "end": [506, 552, 2406]}, "zero_point_energy_to_add_eV": {"barrier": {"H": -0.041, "D": -0.029}, "reverse_barrier": {"H": -0.07, "D": -0.05}, "reaction_energy": {"H": 0.029, "D": 0.021}}}, "rates": {"about": "Estimates as (kT/h) exp(−barrier/kT), with any zero-point term above, and with no entropy or tunnelling. They are for atoms that already lie as at that end, so the supply of a reactant isn't in them. A barrier under 0.15 eV has none, nor has a path with no top between its ends, or an end that is held or that lies over a dip. The isotope ratio is from the harmonic partition functions of the modes above. An error of 0.1 eV is a factor of 18 at 125 °C, and of 6 at 400 °C.", "forward at 125 °C": {"log10_per_second": {"HSE06": 5.3, "HISS": 3.6, "LC-ωPBE": 0.3, "r²SCAN": 5.6, "r²SCAN+rVV10": 5.6, "RPBE": 7.7}, "spread_in_decades": 7.4, "rate_over_that_with_D_for_every_moving_H": 1.6}, "forward at 400 °C": {"log10_per_second": {"HSE06": 8.7, "HISS": 7.6, "LC-ωPBE": 5.7, "r²SCAN": 8.8, "r²SCAN+rVV10": 8.8, "RPBE": 10.1}, "spread_in_decades": 4.4, "rate_over_that_with_D_for_every_moving_H": 1.5}}, "electrons_in_HSE06": {"gap of InP, eV": 1.32, "start": {"iao_charges": {"Cl263": -0.14, "H264": 0.19, "In102": 0.51}, "hirshfeld_spins": {"In102": 0.42, "P94": 0.11, "P93": 0.09}, "localised orbitals over the valence edge of InP": [{"eV": 0.96, "spin": "up", "filling": 1.0, "largest_shares": {"In102": 0.37, "P94": 0.12, "P93": 0.1, "O108": 0.06}}, {"eV": 1.96, "spin": "down", "filling": 0.0, "largest_shares": {"In102": 0.21, "P94": 0.07, "P93": 0.06, "O108": 0.04}}]}, "top": {"iao_charges": {"Cl263": -0.02, "H264": 0.19, "In102": 0.72}, "hirshfeld_spins": {"In99": 0.18, "P96": 0.05, "Cl263": 0.04, "P89": 0.04}, "localised orbitals over the valence edge of InP": [{"eV": 1.67, "spin": "up", "filling": 1.0, "largest_shares": {"In99": 0.12, "H264": 0.07, "P96": 0.06, "P89": 0.05}}]}, "end": {"iao_charges": {"Cl263": -0.37, "H264": 0.04, "In102": 0.69}, "hirshfeld_spins": {"In97": 0.05, "In101": 0.04, "In103": 0.04, "P91": 0.03}}}, "ends_in_HSE06": {"start": [{"atom": "Cl263", "bonds_angstrom": {"H264": 1.345}}, {"atom": "H264", "bonds_angstrom": {"Cl263": 1.345}}, {"atom": "In102", "bonds_angstrom": {"O108": 2.172, "P94": 2.608, "P93": 2.698}, "bond_angles_degrees": [101.6, 105.3, 119.4]}], "end": [{"atom": "Cl263", "bonds_angstrom": {"In102": 2.451}}, {"atom": "H264", "bonds_angstrom": {"P96": 1.406}}, {"atom": "In102", "bonds_angstrom": {"O108": 2.139, "Cl263": 2.451, "P94": 2.517, "P93": 2.602}, "bond_angles_degrees": [86.3, 103.0, 112.2, 118.1, 118.2, 119.3]}]}, "near_atoms_in_HSE06_angstrom": {"start": {"H264": [0.07, 0.86, -0.21], "Cl263": [-0.55, 0.25, 0.82], "In99": [3.34, 0.14, -0.15], "P96": [0.49, 1.87, -1.99], "O184": [2.06, 1.46, 2.21], "O111": [2.58, -1.08, 1.35], "In102": [-1.17, -2.77, -0.42], "P93": [-2.5, -1.07, -2.04], "O106": [-2.76, 2.49, -0.11], "Al202": [2.3, -0.12, 2.81], "In88": [-1.02, 0.5, -3.52], "In104": [-1.19, 3.48, -1.15], "In103": [-3.61, 0.76, -0.71], "O155": [0.93, -0.76, 3.75], "O105": [3.33, 2.15, -0.26], "O115": [-3.99, 0.19, 1.3], "O162": [1.37, 3.63, 1.36], "O182": [-1.44, -2.61, 3.02], "O231": [1.43, -3.21, 2.38], "Al147": [0.28, -2.41, 3.51], "P94": [0.48, -4.06, -1.97], "Al143": [3.03, 3.06, 1.22], "O108": [-2.24, -4.4, 0.53], "In83": [1.78, 3.4, -3.58], "Al241": [-2.03, -4.29, 2.32], "In97": [2.21, -5.28, -0.43], "O112": [4.4, 4.41, 0.7]}, "top, those over 0.1 Å from the start": {"H264": [0.0, 0.0, 0.0], "Cl263": [-0.7, -0.71, 0.88], "In99": [2.49, 0.4, -0.2], "P96": [0.53, 1.79, -1.89], "O184": [1.85, 1.31, 2.09], "In102": [-1.38, -2.87, -0.79], "P93": [-2.6, -1.04, -2.08], "O106": [-2.66, 2.44, -0.05], "O105": [3.37, 2.26, -0.27], "Al143": [3.15, 3.26, 1.14], "O108": [-2.21, -4.28, 0.5], "O112": [4.5, 4.46, 0.68]}, "end, those over 0.1 Å from the start": {"H264": [1.06, 1.34, -1.32], "Cl263": [-0.4, -0.87, 0.58], "In99": [3.49, 0.0, -0.2], "P96": [0.31, 2.01, -2.3], "O184": [1.87, 1.4, 2.26], "O111": [2.68, -1.09, 1.37], "In102": [-1.16, -2.82, -0.69], "P93": [-2.58, -1.14, -2.08], "O106": [-2.64, 2.46, 0.0], "In88": [-1.13, 0.3, -3.63], "In104": [-1.2, 3.57, -1.06], "In103": [-3.52, 0.75, -0.67], "O105": [3.24, 2.05, -0.25], "O162": [1.19, 3.54, 1.34], "P94": [0.58, -4.22, -1.86], "Al143": [2.69, 2.66, 1.28], "O108": [-2.18, -4.24, 0.54], "In83": [1.87, 3.47, -3.74], "In97": [2.81, -5.72, 0.0], "O112": [4.51, 4.72, 0.57]}}, "other_routes_in_r²SCAN": ["Its top lies 0.01 eV under the given one's."], "run_times": ["r²SCAN relaxation in our DFT code (262 atoms): 101 s on 16 vCPUs (AMD EPYC).", "r²SCAN single point with a search for lower states in our DFT code, 6 runs (261 to 263 atoms): 168 to 1,315 s each on 16 vCPUs (AMD EPYC, Intel Xeon).", "sketches of the reaction's routes from a model of springs: 5 s on 2 vCPUs (Intel Xeon).", "searches for saddles and their ends with a learned potential, and not DFT (263 atoms): 112 s on one shared H100.", "r²SCAN single point in our DFT code, 4 runs (263 atoms): 121 to 462 s each on 16 vCPUs (AMD EPYC, Intel Xeon, Intel Xeon 6975P-C).", "r²SCAN relaxation of a reaction's end in our DFT code, 11 runs (261 to 263 atoms): 255 to 1,350 s each on 16 vCPUs (AMD EPYC, AMD EPYC 9755, Intel Xeon, Intel Xeon 6975P-C, Intel Xeon Platinum 8488C).", "r²SCAN elastic band in our DFT code, 2 runs (263 atoms): 1,850 to 3,803 s each on 32 vCPUs (AMD EPYC, Intel Xeon).", "HSE06 relaxation in our DFT code (262 atoms): 233 s on 32 vCPUs (AMD EPYC).", "HSE06 single point with a search for lower states in our DFT code (262 atoms): 54 s on one H200.", "HSE06 relaxation of a reaction's end in our DFT code, 4 runs (261 to 263 atoms): 18 to 31 s each on one H100.", "HSE06 elastic band in our DFT code (263 atoms): 410 s on one H100.", "HSE06 single point with a search for lower states in our DFT code, 5 runs (261 to 263 atoms): 45 to 89 s each on one H100.", "HISS single point with a search for lower states in our DFT code, 5 runs (261 to 263 atoms): 61 to 115 s each on one H100.", "HISS single point with a search for lower states in our DFT code (262 atoms): 61 s on one H200.", "RPBE single point with a search for lower states in our DFT code, 6 runs (261 to 263 atoms): 122 to 626 s each on 16 vCPUs (AMD EPYC, Intel Xeon).", "r²SCAN+rVV10 single point with a search for lower states in our DFT code, 6 runs (261 to 263 atoms): 284 to 879 s each on 16 vCPUs (AMD EPYC, Intel Xeon).", "LC-ωPBE single point with a search for lower states in our DFT code, 6 runs (261 to 263 atoms): 102 to 246 s each on one H100.", "r²SCAN displacements of hydrogen in our DFT code, 3 runs (263 atoms): 445 to 794 s each on 16 vCPUs (AMD EPYC, Intel Xeon)."]}